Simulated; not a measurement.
{"film": "amorphous Ga–Zn oxide (Ga:Zn = 1:5)", "defect": "an oxygen vacancy", "method": "Plane-wave PAW DFT in VASP 6.6.1, with the potentials In_d, Ga_d_GW, Zn, O and H, at 450 eV, in a periodic amorphous cell of about 72 metal atoms, made self-consistent at the one k-point (¼, ¼, ¼). Each run begins with a rough one in PBEsol, which in a charged cell gives a BRMIX warning, as it starts from neutral atoms. Every run is a single point at a structure that r²SCAN relaxed in our DFT code, in a cell that a learned potential had quenched. A defect's structure is a minimum from a search about one site. It needn't be the lowest there, nor its charge the stable one. The cell has one defect for about 100 O, and a uniform background cancels any charge. Its O are matched to the perfect film's by the least movement, which also names any vacant site, and a distance from the defect is from the nearest of that site and its H. r²SCAN and LAK are meta-GGAs, and HSE06 is a screened hybrid. A quadrupole coupling, as NMR sees it, is C_Q = eQV_zz/h, where V_zz is the largest principal value in size of the electric field gradient at the nucleus, with the atoms at rest and no spin. η is that tensor's asymmetry, from 0 to 1, and near 1 the sign of C_Q means little. Q is 2.85783 for ²H, −25.58 for ¹⁷O, 772 for ¹¹⁵In, 107 for ⁷¹Ga and 122 for ⁶⁷Zn, in mb (Pyykkö, Mol. Phys. 116, 1328, 2018), the last good to 8%. The cores are frozen, so their polarisation is left out. The atoms described are any H, any hydroxyl's O, the nearest metal to any H on metal and, where electrons are trapped, the nearby metal or pair of metals whose spheres gain most s electrons in r²SCAN. Beside an H, those must also match the metals that hold the electrons in our DFT code. If that leaves no O or no metal, the most changed one is added, which is that within 4 Å whose 1s level the defect moves most, up or down. In, Ga and Zn count as bonded to O within 2.65, 2.35 and 2.5 Å, and to H within 2.45, 2.2 and 2.25, and H to O within 1.3.", "film's_making": "The film is modelled by 7 cubic, periodic and stoichiometric cells of 150 atoms, with no surface and no hydrogen of their own. A learned potential cooled each from a melt, at 30 K/ps from 1,900 to 700 K, at no pressure. Most compositions were cooled more slowly, but those like this one then tend to crystallise. 1 more of this film's cells was dropped for beginning to crystallise. r²SCAN relaxed the cells to zero pressure, though a cube keeps a shear stress of about 1 GPa, and aged them: it put a vacancy (neutral, and +2) or a proton at each O, or a hydride beside each metal atom, relaxed, undid that and relaxed again, and kept any form that was over 0.04 eV lower with no O–O or metal–metal bond. A wider search can still find lower ones. A sputtered or ALD film isn't made so, and its structure may differ.", "known_errors": "Against PySCF's r²SCAN with all electrons in 11 small molecules, the gradients at In, Ga and Zn were on average 10 to 12% too small with the usual potentials, and 2 to 4% with semicore ones, which free the next s and p shells. With either they were about 4% too small at O, and 3% too large at H. In four cells of amorphous InGaZnO₄, semicore potentials raised In's by 10%, Ga's by 9% and Zn's by 4%. No value here is corrected for that. In five defects' cells with the usual potentials, a cutoff of 600 eV or four k-points moved an element's in r²SCAN by under 1% on average. No larger cell was tried, and no second code has repeated a film.", "lab_check": "Against seven measured couplings of Zn, Ga and O in crystalline oxides and hydroxides, r²SCAN's median miss was 20%, which misses our bar of 15%, LAK's 20% and HSE06's 18%. r²SCAN's were 20 to 26% too small at three Ga, 43% at the one Zn, and up to 17% too large at three O. With semicore potentials, which we tried afterwards, its median miss was 18%. We found none at In or H, or in a film.", "series": "Quadrupole couplings: oxygen vacancies in amorphous Ga–Zn oxide (Ga:Zn = 1:5)", "cell": {"name": "cell 6, site 100", "atoms_with_no_defect": "Ga12 Zn60 O78", "side_Å": 12.24, "film's_density_g/cm³": 5.27}, "charge": "0", "metals_about_the_vacant_site_in_the_perfect_film": "GaZn3", "atoms_within_4_Å_of_the_defect_or_described_below,_by_their_numbers_in_this_cell,_xyz_in_Å": "the vacant site: 0.00 0.00 0.00; Ga 3: -1.41 -0.27 -0.16; Zn 22: -0.13 1.19 1.25; Zn 30: 1.14 -1.28 0.93; O 145: 2.17 -0.48 -0.49; Zn 51: 0.87 -0.86 -1.94; O 139: -1.16 -1.52 -1.58; O 85: -2.53 1.06 -0.82; O 133: -0.11 -2.67 1.21; O 130: 1.75 1.53 1.80; O 148: -2.68 -0.98 1.06; O 120: -0.51 3.07 0.62; Zn 55: 3.23 0.74 0.72; Zn 40: -1.46 2.89 -1.18; O 121: -1.36 1.53 2.91; O 111: 1.78 -1.13 2.94; O 84: -0.07 2.55 -2.56; O 140: 0.25 -0.27 -3.67; Zn 25: -2.01 -2.80 1.33; Zn 43: -2.51 -0.15 2.89; Zn 63: -1.54 -0.91 -3.44; Ga 6: 1.81 0.66 3.44", "nuclei": [{"nucleus": "¹⁷O of atom 139", "is": "the most changed O within 4 Å", "neighbours_(and_how_many_O_each_metal_has)": "Ga at 1.91 Å (3 O), Zn at 2.00 Å (4 O), Zn at 2.00 Å (4 O), Zn at 2.17 Å (4 O)", "from_the_defect_Å": 2.48, "in_the_perfect_film": "Ga at 1.81 Å (4 O), Zn at 1.90 Å (4 O), Zn at 1.92 Å (4 O)", "moved_from_there_Å": 0.62, "in_the_perfect_film_in_r²SCAN": {"C_Q_MHz": 4.2, "η": 0.71}, "C_Q_MHz": {"r²SCAN": -3.23, "LAK": -3.04, "HSE06": -3.29}, "η": {"r²SCAN": 0.69, "LAK": 0.69, "HSE06": 0.72}}, {"nucleus": "⁶⁷Zn of atom 22", "is": "a metal with a share of the trapped electrons", "neighbours": "O at 1.99, 2.01 and 2.09 Å; nearest metal Ga at 2.40 Å", "from_the_defect_Å": 1.73, "in_the_perfect_film": "O at 1.93, 1.94, 1.98 and 2.07 Å; nearest metal Zn at 2.81 Å", "moved_from_there_Å": 0.31, "s_electrons_gained_in_r²SCAN": 0.09, "in_the_perfect_film_in_r²SCAN": {"C_Q_MHz": 15.1, "η": 0.58}, "C_Q_MHz": {"r²SCAN": -14.9, "LAK": -16.0, "HSE06": -16.5}, "η": {"r²SCAN": 0.97, "LAK": 0.91, "HSE06": 0.88}}, {"nucleus": "⁷¹Ga of atom 3", "is": "a metal with a share of the trapped electrons", "neighbours": "O at 1.86, 1.90 and 1.91 Å; nearest metal Zn at 2.40 Å", "from_the_defect_Å": 1.45, "in_the_perfect_film": "O at 1.81, 1.82, 1.84 and 1.85 Å; nearest metal Zn at 2.85 Å", "moved_from_there_Å": 0.43, "s_electrons_gained_in_r²SCAN": 0.08, "in_the_perfect_film_in_r²SCAN": {"C_Q_MHz": 6.6, "η": 0.47}, "C_Q_MHz": {"r²SCAN": -13.1, "LAK": -14.6, "HSE06": -14.5}, "η": {"r²SCAN": 0.15, "LAK": 0.14, "HSE06": 0.13}}], "other_atoms_within_4_Å": {"columns": "the atom (and its neighbours), its distance from the defect in Å, C_Q in MHz in the perfect film in r²SCAN, the same here in r²SCAN, LAK and HSE06, and η here in r²SCAN", "rows": ["Zn 30 (4 O, was 5 O) 1.95 -24.9 -31.6 -32.0 -32.9 0.40", "O 145 (Zn4) 2.28 1.40 2.88 2.61 2.98 0.58", "Zn 51 (4 O) 2.30 41.9 21.5 21.8 22.3 0.96", "O 85 (GaZn3) 2.87 1.47 -2.15 -1.98 -2.22 0.83", "O 133 (GaZn2) 2.93 3.38 3.64 3.38 3.79 0.02", "O 130 (GaZn3, was GaZn2) 2.94 4.63 3.71 3.55 3.82 0.60", "O 148 (GaZn3) 3.04 3.31 2.68 2.56 2.82 0.70", "O 120 (Zn4) 3.17 1.75 2.47 2.40 2.47 0.65", "Zn 55 (4 O) 3.39 10.4 -11.1 -11.2 -11.3 0.44", "Zn 40 (5 O) 3.44 -11.5 -11.4 -11.8 -11.7 0.56", "O 121 (GaZn3) 3.56 3.11 2.88 2.78 2.99 0.41", "O 111 (GaZn3) 3.61 1.92 1.64 1.52 1.71 0.47", "O 84 (GaZn2) 3.61 5.28 5.04 4.70 5.24 0.62", "O 140 (GaZn3, was GaZn2) 3.69 3.40 -1.11 -1.03 -1.18 0.43", "Zn 25 (4 O) 3.69 24.9 21.6 22.1 22.1 0.38", "Zn 43 (4 O) 3.83 18.3 16.8 17.2 17.1 0.43", "Zn 63 (4 O) 3.88 20.8 -18.3 -18.6 -19.0 0.54", "Ga 6 (4 O) 3.95 17.2 15.0 14.9 15.6 0.56"]}, "run_times": ["r²SCAN ground state, with core levels and field gradients, in VASP, 2 runs (149 to 150 atoms): 307 to 452 s each on 16 vCPUs (AMD EPYC).", "LAK ground state, with core levels and field gradients, in VASP (149 atoms): 285 s on 16 vCPUs (AMD EPYC).", "HSE06 ground state, with core levels and field gradients, in VASP (149 atoms): 2,520 s on 16 vCPUs (AMD EPYC)."]}